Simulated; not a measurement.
{"formula": "SiAs", "space_group": "R-3m", "property": "spin–orbit splittings at the band edges", "method": {"name": "r²SCAN with spin–orbit coupling", "program": "dft", "known_error": "In our tests on 11 semiconductors with no atom heavier than tellurium, r²SCAN's split-off energies were typically 5% under the measured ones (in Carrier and Wei, arXiv:cond-mat/0403409), while its gaps are usually too narrow, and its spin splittings have had only one test against measurement (Sakano et al., arXiv:1205.3005)."}, "notes": ["The bands, and so the gap, were made self-consistent with spin–orbit coupling, with no atom moved.", "The crystal has an inversion, which with time reversal keeps every level twofold, so no band's spins are split.", "Coordinates of k are in the reciprocal axes of the conventional cell."], "caution": "The crystal's structure or ground state is in some doubt; see the notes after the results.", "values": {"r²SCAN_gap_without_the_coupling_eV": 0.77, "r²SCAN_gap_with_the_coupling_eV": 0.76, "valence_top_at": "zone-boundary point k = (0, 0, 1.5)", "conduction_bottom_at": "zone-boundary point k = (0.5, 0, 0.5)", "valence_spin_splitting_meV": 0, "valence_spin_splitting_coefficient_α_eV_Å": 0, "conduction_spin_splitting_meV": 0, "conduction_spin_splitting_coefficient_α_eV_Å": 0}, "measured": ["Measured on SiAs (C2/m): band gap 1.45 eV (powder, diffuse reflectance)."], "structure": {"cell": {"a": 3.675, "c": 23.364}, "sites": [["Si", "6c", 0, 0, 0.0497], ["As", "6c", 0, 0, 0.2378]], "relaxed_in": "r²SCAN+rVV10", "starting_structure": "a calculated one from the Alexandria database"}, "ground_state": {"method": "r²SCAN+rVV10", "program": "dft", "energy_above_hull_meV_per_atom": 15, "magnetic_order": "none"}, "notes_on_the_results": {"notes": ["Without the coupling, neither edge is a threefold level that lies clear of the other bands, so no split-off energy is given.", "The remaining notes are on the crystal's structure and ground state.", "The crystal's relaxation began in space group C2/m with 4 atoms in the primitive cell, and ended within 0.03 Å of the higher symmetry of space group R-3m.", "The crystal lies 15 meV per atom above another structure of this formula, one built by analogy with a form of SiP, in space group Cmc2_1.", "At its size, the gap in r²SCAN+rVV10 is typically 20 to 40% too narrow, by our tests, and can be under half the real one."]}, "run_times": {"this_property": ["r²SCAN single point, 2 runs (4 atoms): 4 s (100 k-points) and 5 s (400 k-points) on 4 vCPUs (AMD EPYC).", "r²SCAN single point with band energies, 3 runs (4 atoms, 338 k-points): from 5 s (bands at 41 k-points) to 8 s (bands at 156 k-points) on 4 vCPUs (AMD EPYC), summing to 18 s.", "r²SCAN+SOC single point with band energies (4 atoms, 200 k-points, with a search for the band edges over many further k-points): 6 s on 16 vCPUs (AMD EPYC).", "Together these used 3.4 vCPU-minutes."]}}